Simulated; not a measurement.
{"formula": "V3WMn2", "space_group": "P4/mmm", "property": "orbital make-up of the electronic states", "method": {"name": "r²SCAN, with Löwdin's projections of the states", "program": "our DFT code", "known_error": "In our tests on 61 crystals, our DFT code and VASP agreed within 0.05 eV on a centre and 1 point on a share nine times in ten, but another choice of orbitals often changes a share by 10 to 60% of itself, and typically moves a centre by 0.1 eV, or by 0.3 for an early metal's d and 0.7 for a metal's p."}, "notes": ["Our DFT code projects the states on free atoms' orbitals, made orthogonal by Löwdin's method, and our own script averages over energy, so counts and shares are approximate.", "A shell's centre is the mean energy of the middle 80% of its filled states, over all its element's atoms, and its marks are the means around their 10% and 90% points. Its count includes its share of the bonds, so a formally empty shell has one too.", "Energies are from the Fermi level, and states are counted down to −12 eV, or −17 for V 3d and W 5d. A shell may have gaps between its marks, so its centre is a mean and needn't be a level. Weight in a distant band can pull a mark far out, and the centre too.", "Densities of states are of both spins, and are converged to about 5%, except beside narrow peaks and in dips. Those at the Fermi level are averaged over about 0.1 eV, so beside a steep edge they take in its tail.", "The rest of the states lies in shells that aren't named, such as most elements' outer s, or in no orbital, as between the atoms. Most metals' empty p shells aren't projected on, so their neighbours' counts and shares take in part of that weight.", "These states are calculated without spin–orbit coupling, which would split W 5d.", "The remaining notes are on the crystal's structure and ground state.", "r²SCAN can give a metal moments that are too large, or that the real one lacks, and can choose the wrong order.", "r²SCAN's large moments on V made several metals' volumes over 5% too large in our tests."], "values": {"filled_shells": {"V 3d": {"electrons_per_atom": 3.9, "centre_eV": -1.84, "lower_mark_eV": -3.7, "upper_mark_eV": -0.5}, "W 5d": {"electrons_per_atom": 5.1, "centre_eV": -2.43, "lower_mark_eV": -4.2, "upper_mark_eV": -0.8}, "Mn 3d": {"electrons_per_atom": 5.8, "centre_eV": -2.41, "lower_mark_eV": -3.7, "upper_mark_eV": -0.9}}, "states_at_the_fermi_level_per_eV_per_atom": 0.36, "mean_states_per_eV_per_atom_in_ranges_from_the_fermi_level": {"−1.5 to 0 eV": 1.15, "−0.3 to 0 eV": 0.51, "0 to 0.3 eV": 0.35, "0 to 1.5 eV": 0.8}, "shares_at_the_fermi_level_percent": {"V 3d": 42, "Mn 3d": 23, "W 5d": 10, "the rest": 25}, "states_at_the_fermi_level_per_eV_per_atom_of_its_element": {"V 3d": 0.3, "W 5d": 0.22, "Mn 3d": 0.25}}, "structure": {"cell": {"a": 3.019, "c": 9.024}, "sites": [["V", "1a", 0, 0, 0], ["V", "2g", 0, 0, 0.3296], ["W", "1d", 0.5, 0.5, 0.5], ["Mn", "2h", 0.5, 0.5, 0.1615]], "relaxed_in": "r²SCAN", "starting_structure": "a calculated one from the Alexandria database"}, "ground_state": {"method": "r²SCAN", "program": "our DFT code", "energy_above_hull_meV_per_atom": 30, "magnetic_order": "antiferromagnetic"}, "notes_on_the_results": {"notes": ["Within 1.5 eV of the Fermi level the density of states, per eV and atom and averaged over about 0.1 eV, is highest (1.54) at −0.90 eV. Within 1.5 eV of the Fermi level it is lowest (0.34) at +0.10 eV."]}, "run_times": {"this_property": ["Our DFT code, r²SCAN single point with density of states (12 atoms, 432 k-points, 1,936-point k-mesh for the density of states, spin-polarised): 67 s on 16 vCPUs (AMD EPYC)."]}}